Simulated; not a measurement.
{"material": "Bi(0001) on VN(001) (rock salt structure)", "family": "metal films on conducting carbides and nitrides", "design": {"metal": "Bi(0001)", "substrate": "VN(001)"}, "interface": "Bi(0001) on VN(001) (rock salt structure)", "metal_structure": "α-arsenic", "model": "A clean film on a clean face, at 0 K. It is strained to a common cell with at least six of its atoms to a layer, and never to a smaller one or a multiple of that, even where the two lattices match, so it usually meets the face at many different sites. The work of adhesion is the work to part them, or twice the metal's surface energy if that is less. The contact angle follows from it by the Young–Dupré equation.", "method": "r²SCAN+rVV10 with PAW at 450 eV, in the DFT code. The learned potential PET-MAD searched for the face's reconstruction and the film's placing, and DFT relaxed the lowest that it found, with the ceramic's lower half held and the film's outer layers rigid. There is no dipole correction. Each material's crystal and surface energy, and an insulator's band edges, were calculated once beforehand, and aren't among this design's timed runs.", "check_against_measurements": {"summary": "The work of adhesion was compared with published wetting, mostly read at second hand (Samsonov 1980, Xiao 1996, Nicholas 1998, Frage 2002, and others). Nearly all is of liquid drops, whose works were divided by 0.78, the median ratio of the liquids' measured tensions to the calculated surface energies. Only six pairs on these crystals were scored, too few for a verdict. Changes between Ag, Cu, Co and Ni on TiN were 0.89 J/m² off, against 1.68 for predicting none. The one change of substrate was 2.7 J/m² off, against a single doubtful angle for Co on ZrN, so the least change is supported only for a change of metal. On TiN and TiC, Ag, Cu, Co and Sn came out 0.5 to 1.2 J/m² too high. Pairs that reacted in the laboratory or were disputed were left out, though some are allowed here, such as Co on TiC. The angle was not scored, and the height is unchecked. Those six are all on the rock salt structure. Two that were found later, Cu on Mo₂C and Ag on Ti₂SnC, were missed by 0.1 and 0.2 J/m². The second was calculated to wet fully, so its value is just twice silver's surface energy. The other structures are unchecked, as are films of Sb, Bi and compounds.", "properties": {"work of adhesion": {"bar": "missed, with an error in a change of 1.30 J/m² where at most 0.45 was allowed, on 4 independent changes where 8 were needed", "least_change_taken_as_resolved": "1.5 J/m²"}}}, "warnings": ["There is no spin–orbit coupling, which weakens the bonds of metallic bismuth, and lowers the conduction edge of a compound of lead or bismuth."], "caution": "Some of these results are doubtful; see the notes after them.", "work_of_adhesion_J_per_m2": 0.59, "work_to_part_J_per_m2": 0.59, "work_to_part_before_sides_relax_J_per_m2": 0.66, "work_to_part_by_PET_MAD_J_per_m2": 0.42, "given_back_as_sides_relax_J_per_m2": {"film": 0.02, "ceramic": 0.05}, "contact_angle_degrees": 25, "metal_surface_energy_J_per_m2": 0.31, "ceramic_surface_energy_mean_of_both_faces_J_per_m2": 1.33, "first_layer_above_highest_ceramic_atom_angstrom": 2.82, "first_layer_to_nearest_ceramic_atom": {"Bi–V": {"least_angstrom": 3.06, "mean_angstrom": 3.2, "film_atoms": 6, "film_atoms_near_the_least": 5, "near_means_within_angstrom": 0.35}, "Bi–N": {"least_angstrom": 2.98, "mean_angstrom": 3.18, "film_atoms": 6, "film_atoms_near_the_least": 5, "near_means_within_angstrom": 0.35}}, "in_the_top_angstrom_of_a_cell_of_the_bare_face": "1 N and 1 V", "area_angstrom2": 100.5, "film_principal_strains": [0.0067, -0.0599], "angle_as_laid_between_film_shortest_in_plane_bond_and_face_shortest_repeat_degrees": 0.0, "k_mesh": [3, 2, 1], "crystals": ["Bi is indexed in R-3m, with a = 4.521 Å, c = 12.034 Å, as DFT relaxed it. It started from the Crystallography Open Database's entry 9009658, which PET-MAD relaxed first."], "structure_relaxed_by_PET_MAD": {"cell_angstrom": [[-8.682, 0.0, 0.0], [-2.894, -11.576, 0.0], [0.0, 0.0, 30.535]], "elements": ["V", "V", "V", "V", "V", "V", "V", "V", "V", "V", "V", "V", "N", "N", "N", "N", "N", "N", "N", "N", "N", "N", "N", "N", "V", "V", "V", "V", "V", "V", "V", "V", "V", "V", "V", "V", "N", "N", "N", "N", "N", "N", "N", "N", "N", "N", "N", "N", "V", "V", "V", "V", "V", "V", "V", "V", "V", "V", "V", "V", "N", "N", "N", "N", "N", "N", "N", "N", "N", "N", "N", "N", "V", "V", "V", "V", "V", "V", "V", "V", "V", "V", "V", "V", "N", "N", "N", "N", "N", "N", "N", "N", "N", "N", "N", "N", "Bi", "Bi", "Bi", "Bi", "Bi", "Bi", "Bi", "Bi", "Bi", "Bi", "Bi", "Bi", "Bi", "Bi", "Bi", "Bi", "Bi", "Bi", "Bi", "Bi", "Bi", "Bi", "Bi", "Bi", "Bi", "Bi", "Bi", "Bi", "Bi", "Bi", "Bi", "Bi", "Bi", "Bi", "Bi", "Bi"], "positions_angstrom": [[-7.221, -7.237, 5.735], [-7.221, -4.343, 5.735], [-7.221, -1.449, 5.735], [-4.327, -7.237, 5.735], [-4.327, -4.343, 5.735], [-4.327, -1.449, 5.735], [-7.221, -10.131, 5.735], [-10.115, -7.237, 5.735], [-1.433, -4.343, 5.735], [-1.433, -1.449, 5.735], [-4.327, -10.131, 5.735], [-10.115, -10.131, 5.735], [-8.671, -5.789, 5.5], [-8.671, -2.895, 5.5], [-8.671, -0.001, 5.5], [-5.777, -5.789, 5.5], [-5.777, -2.895, 5.5], [-5.777, -0.001, 5.5], [-8.671, -8.683, 5.5], [-2.883, -5.789, 5.5], [-2.883, -2.895, 5.5], [-2.883, -0.001, 5.5], [-5.777, -8.683, 5.5], [-2.883, -8.683, 5.5], [-8.682, -8.682, 7.63], [-8.682, -5.788, 7.63], [-8.682, -2.894, 7.63], [-5.788, -8.682, 7.63], [-5.788, -5.788, 7.63], [-5.788, -2.894, 7.63], [-5.788, 0.0, 7.63], [-2.894, -8.682, 7.63], [-2.894, -5.788, 7.63], [-2.894, -2.894, 7.63], [-2.894, 0.0, 7.63], [0.0, 0.0, 7.63], [-7.235, -7.235, 7.63], [-7.235, -4.341, 7.63], [-7.235, -1.447, 7.63], [-4.341, -7.235, 7.63], [-4.341, -4.341, 7.63], [-4.341, -1.447, 7.63], [-7.235, -10.129, 7.63], [-10.129, -7.235, 7.63], [-1.447, -4.341, 7.63], [-1.447, -1.447, 7.63], [-4.341, -10.129, 7.63], [-10.129, -10.129, 7.63], [-7.194, -7.166, 9.948], [-7.186, -4.402, 9.925], [-7.374, -1.434, 9.816], [-4.343, -7.327, 9.902], [-4.368, -4.263, 9.908], [-4.317, -1.538, 9.858], [-7.352, -10.13, 9.838], [-10.136, -7.138, 9.908], [-1.447, -4.438, 9.897], [-1.364, -1.434, 9.846], [-4.336, -10.0, 9.848], [-10.008, -10.121, 9.858], [-8.652, -5.791, 9.728], [-8.688, -2.961, 9.699], [-0.009, 0.083, 9.682], [-5.738, -5.795, 9.733], [-5.84, -2.883, 9.703], [-5.791, -0.066, 9.686], [-8.675, -8.608, 9.715], [-2.949, -5.786, 9.718], [-2.841, -2.908, 9.711], [-2.893, 0.004, 9.693], [-5.848, -8.681, 9.701], [-2.831, -8.668, 9.711], [-8.645, -8.79, 11.694], [-8.795, -5.792, 11.738], [-8.648, -2.843, 11.656], [-5.739, -8.678, 11.668], [-5.804, -5.693, 11.76], [-5.798, -2.937, 11.668], [-8.644, -11.51, 11.636], [-2.97, -8.659, 11.701], [-2.867, -5.839, 11.686], [-2.97, -2.807, 11.698], [-5.789, -11.643, 11.612], [-11.592, -11.642, 11.629], [-7.236, -7.243, 11.881], [-7.27, -4.322, 11.922], [-7.223, -1.43, 11.797], [-4.354, -7.228, 11.91], [-4.323, -4.316, 11.906], [-4.388, -1.428, 11.868], [-7.184, -10.154, 11.84], [-10.139, -7.277, 11.898], [-1.48, -4.32, 11.854], [-1.441, -1.451, 11.868], [-4.358, -10.164, 11.82], [-10.133, -10.158, 11.838], [-9.579, -5.646, 14.895], [-12.04, -9.441, 14.804], [-14.535, -13.589, 14.849], [-14.138, -5.683, 14.866], [-16.57, -9.434, 14.864], [-10.195, -13.371, 14.906], [-12.363, -14.702, 16.595], [-11.896, -6.921, 16.464], [-14.328, -10.868, 16.279], [-16.759, -14.738, 16.563], [-16.232, -7.004, 16.644], [-10.009, -10.803, 16.565], [-7.132, -4.544, 19.411], [-9.543, -8.403, 19.411], [-11.955, -12.262, 19.411], [-11.472, -4.544, 19.411], [-13.884, -8.403, 19.411], [-16.296, -12.262, 19.411], [-9.382, -5.831, 21.024], [-11.794, -9.689, 21.024], [-14.206, -13.548, 21.024], [-13.723, -5.831, 21.024], [-16.135, -9.689, 21.024], [-9.865, -13.548, 21.024], [-12.116, -14.834, 23.422], [-11.633, -7.117, 23.422], [-14.045, -10.976, 23.422], [-16.457, -14.834, 23.422], [-15.974, -7.117, 23.422], [-9.704, -10.976, 23.422], [-7.132, -4.544, 25.035], [-9.543, -8.403, 25.035], [-11.955, -12.262, 25.035], [-11.472, -4.544, 25.035], [-13.884, -8.403, 25.035], [-16.296, -12.262, 25.035]]}, "structure_relaxed_by_DFT": {"cell_angstrom": [[-8.682, 0.0, 0.0], [-2.894, -11.576, 0.0], [0.0, 0.0, 30.535]], "elements": ["V", "V", "V", "V", "V", "V", "V", "V", "V", "V", "V", "V", "N", "N", "N", "N", "N", "N", "N", "N", "N", "N", "N", "N", "V", "V", "V", "V", "V", "V", "V", "V", "V", "V", "V", "V", "N", "N", "N", "N", "N", "N", "N", "N", "N", "N", "N", "N", "V", "V", "V", "V", "V", "V", "V", "V", "V", "V", "V", "V", "N", "N", "N", "N", "N", "N", "N", "N", "N", "N", "N", "N", "V", "V", "V", "V", "V", "V", "V", "V", "V", "V", "V", "V", "N", "N", "N", "N", "N", "N", "N", "N", "N", "N", "N", "N", "Bi", "Bi", "Bi", "Bi", "Bi", "Bi", "Bi", "Bi", "Bi", "Bi", "Bi", "Bi", "Bi", "Bi", "Bi", "Bi", "Bi", "Bi", "Bi", "Bi", "Bi", "Bi", "Bi", "Bi", "Bi", "Bi", "Bi", "Bi", "Bi", "Bi", "Bi", "Bi", "Bi", "Bi", "Bi", "Bi"], "positions_angstrom": [[-7.221, -7.237, 5.735], [-7.221, -4.343, 5.735], [-7.221, -1.449, 5.735], [-4.327, -7.237, 5.735], [-4.327, -4.343, 5.735], [-4.327, -1.449, 5.735], [-7.221, -10.131, 5.735], [-10.115, -7.237, 5.735], [-1.433, -4.343, 5.735], [-1.433, -1.449, 5.735], [-4.327, -10.131, 5.735], [-10.115, -10.131, 5.735], [-8.671, -5.789, 5.5], [-8.671, -2.895, 5.5], [-8.671, -0.001, 5.5], [-5.777, -5.789, 5.5], [-5.777, -2.895, 5.5], [-5.777, -0.001, 5.5], [-8.671, -8.683, 5.5], [-2.883, -5.789, 5.5], [-2.883, -2.895, 5.5], [-2.883, -0.001, 5.5], [-5.777, -8.683, 5.5], [-2.883, -8.683, 5.5], [-8.682, -8.682, 7.63], [-8.682, -5.788, 7.63], [-8.682, -2.894, 7.63], [-5.788, -8.682, 7.63], [-5.788, -5.788, 7.63], [-5.788, -2.894, 7.63], [-5.788, 0.0, 7.63], [-2.894, -8.682, 7.63], [-2.894, -5.788, 7.63], [-2.894, -2.894, 7.63], [-2.894, 0.0, 7.63], [0.0, 0.0, 7.63], [-7.235, -7.235, 7.63], [-7.235, -4.341, 7.63], [-7.235, -1.447, 7.63], [-4.341, -7.235, 7.63], [-4.341, -4.341, 7.63], [-4.341, -1.447, 7.63], [-7.235, -10.129, 7.63], [-10.129, -7.235, 7.63], [-1.447, -4.341, 7.63], [-1.447, -1.447, 7.63], [-4.341, -10.129, 7.63], [-10.129, -10.129, 7.63], [-7.233, -7.224, 9.888], [-7.089, -4.356, 9.829], [-7.393, -1.432, 9.773], [-4.358, -7.402, 9.818], [-4.435, -4.315, 9.808], [-4.261, -1.51, 9.799], [-7.4, -10.125, 9.8], [-10.114, -7.072, 9.839], [-1.433, -4.52, 9.791], [-1.353, -1.456, 9.761], [-4.336, -9.945, 9.749], [-9.989, -10.116, 9.785], [-8.576, -5.765, 9.702], [-8.684, -2.99, 9.695], [-0.02, 0.099, 9.681], [-5.748, -5.853, 9.706], [-5.807, -2.809, 9.69], [-5.793, -0.1, 9.686], [-8.709, -8.587, 9.699], [-3.006, -5.806, 9.703], [-2.846, -2.942, 9.697], [-2.894, 0.021, 9.692], [-5.896, -8.716, 9.685], [-2.78, -8.663, 9.699], [-8.614, -8.819, 11.672], [-8.782, -5.835, 11.69], [-8.621, -2.924, 11.613], [-5.649, -8.638, 11.62], [-5.824, -5.674, 11.693], [-5.842, -2.899, 11.619], [-8.611, -11.586, 11.6], [-2.84, -8.639, 11.659], [-2.888, -5.844, 11.624], [-2.89, -2.757, 11.652], [-5.834, -11.606, 11.583], [-11.591, -11.654, 11.595], [-7.216, -7.252, 11.863], [-7.268, -4.344, 11.881], [-7.229, -1.426, 11.79], [-4.331, -7.208, 11.852], [-4.316, -4.305, 11.807], [-4.371, -1.455, 11.866], [-7.164, -10.146, 11.817], [-10.099, -7.282, 11.867], [-1.479, -4.33, 11.78], [-1.427, -1.443, 11.822], [-4.326, -10.141, 11.742], [-10.111, -10.18, 11.805], [-9.557, -5.656, 14.741], [-12.005, -9.484, 14.632], [-14.523, -13.608, 14.689], [-14.097, -5.71, 14.729], [-16.591, -9.448, 14.689], [-10.17, -13.402, 14.738], [-12.337, -14.716, 16.43], [-11.843, -6.959, 16.296], [-14.322, -10.877, 16.074], [-16.739, -14.769, 16.408], [-16.201, -7.027, 16.466], [-9.976, -10.839, 16.41], [-7.232, -4.479, 18.908], [-9.644, -8.338, 18.908], [-12.055, -12.197, 18.908], [-11.573, -4.479, 18.908], [-13.984, -8.338, 18.908], [-16.396, -12.197, 18.908], [-9.483, -5.766, 20.521], [-11.894, -9.624, 20.521], [-14.306, -13.483, 20.521], [-13.824, -5.766, 20.521], [-16.235, -9.624, 20.521], [-9.965, -13.483, 20.521], [-12.216, -14.769, 22.919], [-11.734, -7.052, 22.919], [-14.145, -10.91, 22.919], [-16.557, -14.769, 22.919], [-16.075, -7.052, 22.919], [-9.804, -10.91, 22.919], [-7.232, -4.479, 24.532], [-9.644, -8.338, 24.532], [-12.055, -12.197, 24.532], [-11.573, -4.479, 24.532], [-13.984, -8.338, 24.532], [-16.396, -12.197, 24.532]]}, "notes_on_the_results": {"known_limit": "The work to part is the strained film's, while the metal's surface energy is the unstrained one. The contact angle, the cap on the work of adhesion and any interface energy therefore mix the two, and may be biased where the strain changes the film's area by over 5%, as it does in this cell. The size of that bias wasn't calculated. "}, "run_times": ["search of a film's placings with PET-MAD (132 atoms): 125 s on 16 vCPUs (AMD EPYC).", "r²SCAN+rVV10 relaxation of a slab, 5 runs (36 to 132 atoms): 45 to 667 s each on 16 vCPUs (AMD EPYC, Intel Xeon)."]}